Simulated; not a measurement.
{"formula": "La2NiMnO6", "space_group": "C2/m", "property": "effective masses", "method": {"name": "r²SCAN+U without spin–orbit coupling or phonons, as the bare bands' conductivity masses, averaged over each edge's carriers at 300 K", "program": "The DFT code and BoltzTraP2 26.3.1", "known_error": "We have no test on magnets, whose masses depend strongly on the functional and the U."}, "notes": ["A carrier's mass is the harmonic mean over directions.", "The distance to the next band is the least at one k-point, among the states within 0.1 eV of the edge.", "A density-of-states mass is that of one band with both spins which would hold as many carriers.", "The moments are held in their order, which a real crystal may have lost at 300 K. Another order, even of nearly the same energy, can halve or double a heavy mass.", "These masses can depend strongly on the U, and with the same U two codes differed by a quarter in one of our tests. Real carriers in such a crystal may hop as small polarons, which are left out.", "Coordinates of k are in the reciprocal axes of the conventional cell.", "The remaining notes are on the crystal's structure and ground state.", "In our tests on oxides, the gap in r²SCAN with a U missed measured ones by 0.5 eV on average, and was about as often too wide as too narrow.", "r²SCAN+U can choose the wrong magnetic order, or give one to a crystal that really has none."], "structure": {"cell": {"a": 9.476, "b": 5.45, "c": 5.533, "beta": 125.46}, "sites": [["La", "4i", 0.2501, 0, 0.745], ["Ni", "2a", 0, 0, 0], ["Mn", "2d", 0, 0.5, 0.5], ["O", "4i", 0.2585, 0, 0.1876], ["O", "8j", 0.0386, 0.2564, 0.298]], "relaxed_in": "r²SCAN+U (U = 2.4 eV on Ni and 1.7 eV on Mn)", "starting_structure": "a calculated one from the Open Quantum Materials Database"}, "values": {"electron_mass_mₑ": 1.2, "electron_masses_by_direction_mₑ": {"along b": 0.91, "at 3° from c": 1.1, "at 3° from the normal to the bc plane": 1.9}, "electron_density_of_states_mass_mₑ": 0.84, "effective_density_of_conduction_states_at_300_K_per_cm3": 1.9e+19, "conduction_bottom_at": "zone-boundary point k = (1, 0, 0)", "distance_to_the_next_conduction_band_of_its_spin_eV": 1.31, "distance_to_the_conduction_bottom_of_the_other_spin_eV": 1.04, "hole_mass_mₑ": 0.84, "hole_masses_by_direction_mₑ": {"along b": 0.57, "at 4° from c": 0.6, "at 4° from the normal to the bc plane": 6.1}, "hole_density_of_states_mass_mₑ": 1.1, "effective_density_of_valence_states_at_300_K_per_cm3": 3e+19, "valence_top_at": "zone-boundary point k = (1, 0, −0.5)", "distance_to_the_next_valence_band_of_its_spin_eV": 0.0, "distance_to_the_valence_top_of_the_other_spin_eV": 0.63}, "ground_state": {"method": "r²SCAN+U", "program": "dft", "energy_above_hull_meV_per_atom": 0, "magnetic_order": "ferromagnetic"}, "run_times": {"this_property": ["r²SCAN+U single point with band energies, 5 runs (10 atoms, 384 k-points, spin-polarised): from 18 s (bands at 121 k-points) to 32 s (bands at 320 k-points) on 16 vCPUs (Intel Xeon), summing to 2.2 min.", "BoltzTraP2, band interpolation and Boltzmann transport (10 atoms, 3 bands, 640 irreducible k-points): 11 s on 4 vCPUs (AMD EPYC).", "Together these used 35 vCPU-minutes."]}}